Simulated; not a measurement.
{"formula": "CaAu2Ge", "space_group": "Cmcm", "property": "band gap", "method": {"name": "HSE06, without phonons or spin–orbit coupling", "program": "dft", "known_error": "In our tests HSE06 closed several narrow gaps, of up to 0.3 eV, and an optical one of 0.75 eV. A zero can also be false where the real crystal has a lower symmetry."}, "values": {"band_gap_eV": 0.0, "band_gap_with_spin_orbit_eV": null}, "structure": {"cell": {"a": 4.301, "b": 10.409, "c": 7.204}, "sites": [["Ca", "4c", 0, 0.0589, 0.25], ["Au", "8f", 0, 0.3647, 0.0524], ["Ge", "4c", 0, 0.7705, 0.25]], "relaxed_in": "r²SCAN", "starting_structure": "a calculated one from the Alexandria database"}, "ground_state": {"method": "r²SCAN", "program": "dft", "energy_above_hull_meV_per_atom": 47, "band_gap_eV": 0.0, "band_gap_with_spin_orbit_eV": 0.0, "magnetic_order": "none"}, "notes_on_the_results": {"notes": ["HSE06 with spin–orbit coupling wasn't run, since so plain a metal would have no gap with it either.", "The remaining notes are on the crystal's structure and ground state.", "Another structure of this formula, one from Alexandria in space group Pnma, lies 10 meV per atom below the crystal."]}, "run_times": {"this_property": ["HSE06 single point with band energies (8 atoms, 108 k-points, bands at 9 k-points): 49 s on 16 vCPUs (Intel Xeon)."]}}